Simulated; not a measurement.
{"formula": "Mg4Ta2O9", "space_group": "P-3c1", "property": "a calculation that gave no result", "of": "the optical frequencies, with the atoms that move in each", "method": {"name": "lattice dynamics at Γ, starting from the crystal as relaxed in optB86b-vdW", "program": "VASP 6.6.1", "in_general": "The harmonic frequencies at the zone centre of the primitive cell are calculated in the ground state's own method and magnetic order, for a metal or an insulator. They leave out the longitudinal shift, anharmonicity and the rest of the zone, so they can't show that a crystal is stable. Against 15 or more crystals' measurements, r²SCAN's and HSE06's highest frequency was typically 2 or 3% off, more if soft. Our DFT code gives the force constants, or VASP the forces on displaced atoms, from which our own scripts take them. The scripts impose the crystal's symmetry and the acoustic sum rule, and find the modes."}, "notes": ["Its times may leave out other runs that it had begun."], "structure": {"cell": {"a": 5.178, "c": 14.073}, "sites": [["Mg", "4d", "1/3", "2/3", 0.0167], ["Mg", "4d", "1/3", "2/3", 0.3092], ["Ta", "4c", 0, 0, 0.1427], ["O", "6f", 0.2887, 0, 0.25], ["O", "12g", 0.0286, 0.3471, 0.9154]], "relaxed_in": "optB86b-vdW", "starting_structure": "a measured one from the Crystallography Open Database"}, "notes_on_the_results": {"notes": ["VASP's energy converged, but its forces still moved by over 0.0005 eV/Å between restarts, which our script counted as an unconverged SCF. That test of ours is probably too strict here."]}, "run_times": {"this_calculation": ["VASP, optB86b-vdW forces in one displaced cell for Γ phonons, 2 runs (30 atoms, 36 k-points): 11 to 13 min each on 16 vCPUs.", "VASP, optB86b-vdW forces in one displaced cell for Γ phonons, with its SCF unconverged (30 atoms, 36 k-points): 14 min on 16 vCPUs (AMD EPYC).", "Together these used 10 vCPU-hours."]}}